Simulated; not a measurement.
{"formula": "Sc2Ti2SbAs", "space_group": "I4mm", "property": "surface energy and work function", "of": {"face": "(0 0 1)", "terminations": ["Sc, with Sb at 0.71 Å beneath it as cut", "Sc, with As at 0.58 Å beneath it as cut"]}, "method": {"name": "r²SCAN on a slab", "program": "dft", "known_error": "In our r²SCAN tests on four faces of Fe and Ni, work functions were 0.25 to 1.0 eV too low, and Fe's mean surface energy matched measurement; other magnets' are untested."}, "notes": ["The slab was started in the crystal's magnetic order, and no other was tried at the face.", "The surface stress is rough: in our test on one face of a metal, it went from 0.8 to 1.9 N/m with the mesh and the thickness.", "The moments are sizes, for each element's outermost atoms, however deep those lie. Each is within a sphere whose radius is about 0.4 of its atom's shortest bond, so a change in that bond at the face changes the value by that alone.", "The cut breaks 25.8 Sc–Sc (3.56 to 3.57 Å), 6.5 Sc–As (2.80 to 2.81 Å) and 6.5 Sc–Sb (2.94 Å) bonds per nm², for the two new faces together.", "The slab's two sides differ, so its energy and stress are their means, and any pair of numbers is in the order of the terminations.", "The slab is bare and stoichiometric. A learned potential (PET-OMat) chose its cut and starting positions, from which r²SCAN relaxed it, with its middle held. A reconstruction may have been missed, and no other thickness was tried.", "The values leave out spin–orbit coupling.", "The remaining notes are on the crystal's structure and ground state.", "r²SCAN can give a metal moments that are too large, or that the real one lacks, and can choose the wrong order."], "caution": "Some of these results are doubtful; see the notes after them.", "structure": {"cell": {"a": 3.936, "c": 15.083}, "sites": [["Sc", "2a", 0, 0, 0], ["Sc", "2a", 0, 0, 0.3526], ["Ti", "4b", 0, 0.5, 0.1659], ["Sb", "2a", 0, 0, 0.8053], ["As", "2a", 0, 0, 0.5385]], "relaxed_in": "r²SCAN", "starting_structure": "a calculated one from the Open Quantum Materials Database", "slab": {"atoms": 48, "thickness_A": 15.1, "surface_cell": {"a": 7.87, "b": 7.87, "gamma": 90.0}}}, "values": {"mean_surface_energy_J_per_m2": 1.06, "work_function_eV": [2.53, 2.54], "mean_tensile_surface_stress_averaged_over_directions_N_per_m": -0.6, "outer_atoms_move_out_from_slab_middle_A": [{"Sc": -0.28}, {"Sc": -0.17}], "moment_within_spheres_of_topmost_atoms_μB": [{"Ti": 0.75}, {"Ti": 0.65}], "their_moment_within_spheres_in_the_crystal_μB": [{"Ti": 0.7}, {"Ti": 0.7}]}, "ground_state": {"method": "r²SCAN", "program": "dft", "energy_above_hull_meV_per_atom": 33, "magnetic_order": "antiferromagnetic"}, "notes_on_the_results": {"notes": ["Those differ slightly, which adds to the error of any difference between the runs, and can by itself fail a check.", "The remaining notes are on the crystal's structure and ground state.", "In its magnetic order, a distortion shifts atoms by up to 0.03 Å, which is averaged out in the structure that is given."]}, "run_times": {"this_property": ["The learned potential PET-OMat, first guess at the structure, which DFT may not use (24 atoms): 11 s on 4 vCPUs (AMD EPYC).", "The learned potential PET-OMat, screening and relaxations of candidate slabs, 3 runs (at most 96 atoms): from 75 s (1 face) to 3.4 min (10 faces) on 16 vCPUs, summing to 6.9 min.", "r²SCAN relaxation in a fixed cell, 2 runs (48 atoms, 25 k-points, spin-polarised, cell with vacuum): 2.7 min (4 steps) and 12 min (7 steps) on 16 vCPUs.", "r²SCAN single point, 7 runs (spin-polarised): from 4.2 min (48 atoms, 49 k-points, cell with vacuum) to 14 min (48 atoms, 42 k-points, cell with vacuum) on 16 vCPUs, summing to 56 min.", "r²SCAN relaxation in a fixed cell (48 atoms, 25 k-points, spin-polarised, cell with vacuum, 10 steps): 2.3 h on 16 vCPUs (Intel Xeon).", "r²SCAN relaxation in a fixed cell (48 atoms, 20 k-points, spin-polarised, cell with vacuum, 6 steps): 3.8 h on 32 vCPUs (Intel Xeon).", "r²SCAN relaxation in a fixed cell, with its SCF unconverged (48 atoms, 20 k-points, spin-polarised, cell with vacuum, 3 steps): 1.9 h on 16 vCPUs (Intel Xeon).", "r²SCAN relaxation in a fixed cell, unfinished (96 atoms, 10 k-points, spin-polarised, cell with vacuum): 5.0 h on 32 vCPUs (Intel Xeon).", "Together these used 369 vCPU-hours.", "These runs were for 5 cuts of its faces together."]}}